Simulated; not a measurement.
{"formula": "OsGa3", "space_group": "P4_2/mnm", "property": "point defect", "of": {"defect": "B on Ga's site", "site": ["Ga", "4c", 0, 0.5, 0]}, "method": {"name": "r²SCAN supercell at one k-point, searched from several starting structures in PBEsol, corrected for its size, and set against HSE06's band edges", "program": "VASP 6.6.1, with our DFT code for the band edges and the permittivity, and pydefect 0.10.1 for the correction"}, "notes": ["An electron that might trap itself beside it wasn't sought. Only the nearest neighbours are listed, so longer bonds may be left out.", "The remaining notes are on the crystal's structure and ground state.", "In an intermetallic compound, boride, carbide or silicide of a transition metal, the gap in r²SCAN can be too wide as well as too narrow."], "values": {"host_band_gap_eV": 1.15, "stable_charges": [0], "transition_levels": [], "formation_energy_with_fermi_level_at_valence_band_top_eV": {"0": 1.27}, "formation_energy_with_fermi_level_in_mid_gap_eV": 1.27, "growth_for_these_energies": {"favours_the_defect": "most", "chemical_potentials_from_elements_at_0_K_eV": {"B": 0.0, "Ga": -0.16}, "in_equilibrium_with": ["elemental B", "solid OsB₂ from the Materials Project"]}}, "structure": {"cell": {"a": 6.483, "c": 6.788}, "sites": [["Os", "4f", 0.161, 0.161, 0], ["Ga", "4c", 0, 0.5, 0], ["Ga", "8j", 0.3456, 0.3456, 0.266]], "relaxed_in": "r²SCAN", "starting_structure": "a calculated one from the Materials Project"}, "ground_state": {"method": "r²SCAN", "program": "our DFT code", "energy_above_hull_meV_per_atom": 0, "magnetic_order": "none"}, "notes_on_the_results": {"notes": ["Charges from +2 to −2 were calculated, in a supercell of 64 atoms whose images lie 11.4 Å apart. There, at one mean-value k-point, away from Γ, VASP relaxed 15 defect structures with PBEsol, and then, with r²SCAN, the best at each charge that the defect held. A relaxation stops, often at its first step in the second functional, once it is predicted to gain under 4 meV more in the first or 8 meV in the second, and that gain is counted. One that runs out of steps may have up to 50 meV left. The size correction (after Kumagai and Oba) uses a static permittivity of 27 to 31 by axis. Of two sites it is on the one that is lowest at a charge of 0, by 0.59 eV in PBEsol. Its other charges were started only there, and on another site its levels may differ.", "Aligned by the mean electrostatic potential, HSE06's valence-band top lies 0.15 eV below r²SCAN's, and its conduction-band bottom 0.10 eV above r²SCAN's, whose gap is 0.89 eV with the supercell's settings. These values leave out spin–orbit coupling, which hardly changes the ground state's gap. Unless it is said below, a deep level stays put while those edges move, so its depth changes by that edge's shift.", "The defect is neutral at every Fermi level, with no level in the gap.", "At a charge of 0, it has 2 Os at 2.12 Å and 4 Ga at 2.86 Å, where Ga had 2 Os at 2.43 Å and 4 Ga at 2.92 Å."], "on_the_method": {"known_error": "This sort of defect wasn't checked systematically, but donors' levels deeper than 0.1 eV were 0.4 eV from measured ones on average, and anion vacancies' 0.6 eV; formation energies were 0.5 eV off for Schottky and Frenkel pairs, nearly all in halides, and a like calculation of neutral oxygen vacancies was 0.8 eV off."}}, "run_times": {"this_property": ["Our DFT code, r²SCAN single point (16 atoms, 36 k-points): 8 s on 4 vCPUs (AMD EPYC).", "Our DFT code, HSE06 single point with band energies (16 atoms, 54 k-points, bands at 4 k-points): 3.7 min on 16 vCPUs (Intel Xeon).", "Our DFT code, r²SCAN single point with band energies (16 atoms, 5×5×5 k-mesh, bands at 4 k-points): 21 s on 4 vCPUs (Intel Xeon).", "Our DFT code, r²SCAN DFPT Γ-point phonons, permittivity and Born charges with their ground state (16 atoms, 5×5×5 k-mesh, further k-points of its own for the field's response): 2.9 min on 16 vCPUs (Intel Xeon).", "pydefect, finite-size charge corrections, 11 runs: 2 s each on 4 vCPUs (AMD EPYC), summing to 22 s.", "Its runs, timed or not, include those on the perfect crystal, and any on an element, but not those behind its hull of competing phases."]}}